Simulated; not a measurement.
{"formula": "Ni3Cu2Zn3", "space_group": "Immm", "property": "relaxed structure and formation energy", "method": {"name": "r²SCAN", "program": "dft", "known_error": "On alloys and other crystals with few anions or none in our tests, it missed measured formation enthalpies by 0.05 eV per atom and volumes by 1.5% on average. Its competing phases and elements may have used any of our builds. Put on one zero, their energies agreed within 0.13 meV per atom in nine of ten, but about one magnetic run in fifty ended in another state."}, "notes": ["A learned potential took the relaxation's first steps, and DFT finished it. No distortion of lower symmetry was looked for, except any that an order of spins or orbitals brings, so the crystal may be unstable against one.", "The hull is built from a list of measured and predicted phases of these elements, in the same method. Most of those were relaxed by a learned potential and then loosely by DFT, which in a few left the potential's cell as it was.", "In our tests the cohesive energies of 22 transition metals missed by 0.4 eV per atom on average, and a compound carries its elements' errors in proportion.", "The states at the Fermi level are averaged over about 0.1 eV.", "A label such as Ni1 counts that element's sites, in the structure's order.", "The formation energy is relative to ferromagnetic fcc Ni, fcc Cu and hcp Zn.", "Our list of phases has no other structure of this formula, so none was compared."], "structure": {"cell": {"a": 2.766, "b": 4.071, "c": 16.422}, "sites": [["Ni", "2a", 0, 0, 0], ["Ni", "4j", 0.5, 0, 0.3773], ["Cu", "4i", 0, 0, 0.2516], ["Zn", "2c", 0.5, 0.5, 0], ["Zn", "4j", 0.5, 0, 0.1258]], "relaxed_in": "r²SCAN", "before_relaxation": {"source": "a calculated one from the Alexandria database", "space_group": "Immm", "cell": {"a": 2.756, "b": 4.173, "c": 16.845}, "sites": [["Ni", "2a", 0, 0, 0], ["Ni", "4j", 0.5, 0, 0.3773], ["Cu", "4i", 0, 0, 0.2524], ["Zn", "2c", 0.5, 0.5, 0], ["Zn", "4j", 0.5, 0, 0.1256]]}}, "values": {"formation_energy_eV_per_atom": -0.159, "energy_above_hull_meV_per_atom": 32, "cohesive_energy_eV_per_atom": 3.43, "band_gap_eV": 0.0, "states_at_fermi_level_per_eV_per_atom": 0.32, "unenhanced_sommerfeld_coefficient_mJ_per_K2_per_mol_of_atoms": 0.76, "density_g_per_cm3": 8.97, "volume_Å3_per_atom": 11.56, "magnetic_order": "none", "dimensions_of_bonding": 3, "is_polar": false, "nearest_neighbours_Å": {"Ni–Zn": 2.44, "Cu–Cu": 2.46}, "neighbours": {"Ni1": "8 Zn (4 at 2.46 and 4 at 2.49 Å) and 6 Ni (2 at 2.77 and 4 at 2.86 Å)", "Ni2": "6 Zn (2 at 2.44 and 4 at 2.46 Å), 2 Cu at 2.48 Å and 4 Ni (2 at 2.77 and 2 at 2.86 Å)", "Cu": "6 Cu (4 at 2.46 and 2 at 2.77 Å), 2 Ni at 2.48 Å and 4 Zn (2 at 2.49 and 2 at 2.86 Å)", "Zn1": "8 Ni (4 at 2.44 and 4 at 2.46 Å) and 6 Zn (2 at 2.77 and 4 at 2.90 Å)", "Zn2": "6 Ni (4 at 2.46 and 2 at 2.49 Å), 4 Cu (2 at 2.49 and 2 at 2.86 Å) and 4 Zn (2 at 2.77 and 2 at 2.90 Å)"}, "lowest_mixture_of_other_formulas": [{"formula": "NiZn", "space_group": "P4/mmm", "share_of_atoms": 0.75, "formation_energy_eV_per_atom": -0.254, "structure_is_from": "the Materials Project"}, {"formula": "Cu", "share_of_atoms": 0.25}], "energy_above_that_mixture_meV_per_atom": 32}, "notes_on_the_results": {"notes": ["No lower state came from starting with parallel spins."]}, "run_times": {"relaxation_and_ground_state": ["The learned potential PET-OMat, first guess at the structure, which DFT may not use (8 atoms): 8 s on 4 vCPUs (Intel Xeon).", "r²SCAN single point, 5 runs (8 atoms): from 12 s (96 k-points, spin-polarised) to 35 s (960 k-points) on 4 vCPUs (Intel Xeon), summing to 1.9 min.", "r²SCAN relaxation, 2 runs (8 atoms): 13 s (405 k-points, 6 steps) and 16 s (960 k-points, 4 steps) on 16 vCPUs (Intel Xeon).", "r²SCAN single point with band energies (8 atoms, 512 k-points, bands at 370 k-points): 25 s on 16 vCPUs (Intel Xeon).", "Together these used 23 vCPU-minutes."]}}